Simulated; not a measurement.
{"formula": "La3Ir2", "space_group": "R-3", "property": "vacancy", "of": {"defect": "Ir vacancy", "charge": 0}, "method": {"name": "r²SCAN supercell, relaxed in a fixed cell", "program": "dft", "known_error": "In 25 pure metals the vacancy's energy was 0.3 eV from the measured one on average and up to 1.1 eV off; no alloy or metallic compound was checked, and of magnetic compounds only two oxides, whose O vacancies were 0.3 and 0.9 eV too high."}, "notes": ["It is in a supercell of 60 atoms that repeats every 11.8 Å.", "In the compound the chemical potential of Ir is at most its element's, and wherever it is lower, the vacancy costs less by as much.", "The values leave out spin–orbit coupling."], "caution": "Some of these results are doubtful; see the notes after them.", "values": {"formation_energy_with_its_atom_put_in_its_element_eV": 1.47, "the_same_with_no_atom_moved_eV": 1.77, "element_as": "fcc Ir (space group Fm-3m)", "change_of_net_moment_muB": null}, "structure": {"cell": {"a": 8.914, "c": 17.447}, "sites": [["La", "3a", 0, 0, 0], ["La", "6c", 0, 0, 0.1977], ["La", "18f", 0.0127, 0.2661, 0.5931], ["Ir", "18f", 0.0168, 0.6162, 0.5717]], "relaxed_in": "r²SCAN", "starting_structure": "a calculated one from the Materials Project"}, "ground_state": {"method": "r²SCAN", "program": "dft", "energy_above_hull_meV_per_atom": 10, "magnetic_order": "none"}, "notes_on_the_results": {"notes": ["Those differ slightly, which adds to the error of any difference between the runs, and can by itself fail a check.", "Relaxing moves the nearest atoms: 8 La by between 0.06 Å inwards and 0.20 Å outwards; 1 Ir by 0.02 Å outwards.", "A learned potential (PET-OMat) gave DFT its first guess, and found no other low minimum by pushing the atoms around this vacancy.", "It came out with a moment of 2.1 μB, which isn't settled, since r²SCAN gives false moments to some non-magnetic metals."]}, "run_times": {"this_property": ["The learned potential PET-OMat, relaxations of a supercell with a vacancy (59 atoms, 1 defect position): 42 s on 16 vCPUs (AMD EPYC).", "r²SCAN relaxation in a fixed cell, 2 runs (3×3×3 k-mesh): 2.5 min (59 atoms, 5 steps) and 3.1 min (60 atoms, 4 steps) on 16 vCPUs.", "r²SCAN single point, 6 runs: from 4.5 min (60 atoms, 100 k-points) to 38 min (59 atoms, 3×3×3 k-mesh, spin-polarised) on 16 vCPUs, summing to 2.2 h.", "r²SCAN single point, 2 runs (15 atoms): 29 s (108 k-points) and 89 s (400 k-points) on 4 vCPUs (Intel Xeon).", "r²SCAN single point (59 atoms, 100 k-points, spin-polarised): 24 min on 32 vCPUs (Intel Xeon).", "r²SCAN relaxation in a fixed cell (59 atoms, 3×3×3 k-mesh, spin-polarised, 4 steps): 91 min on 16 vCPUs (Intel Xeon).", "Together these used 73 vCPU-hours.", "Its runs, timed or not, include those on the perfect crystal, but not any shared ones behind its element's energy."]}}